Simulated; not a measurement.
{"material": "amorphous Er₀.₆La₀.₄O₁.₅ on GaN", "family": "amorphous insulators on GaN and silicon carbide", "design": {"channel": "GaN", "host": "Er", "guest": "La", "share": 0.4, "nitrogen": 0}, "what": "one periodic stack of amorphous Er₀.₆La₀.₄O₁.₅ and GaN(0001), with two interfaces", "formula": "Er24Ga120La16H18N120O69", "method": "Quenched from the melt with the learned potential PET-MAD, and partly relaxed in r²SCAN (our DFT code) with the channel's inner planes held. The barriers use this stack's line-up, HSE06 edges for the channel, and dielectric-dependent PBE0 edges for the vibrating glass. The channel is two mirrored halves, whose backs are capped with hydrogen and face each other across a gap.", "check_against_measurements": {"summary": "Barriers for holes were compared with 18 photoemission values from three groups, mostly of simple oxides on GaN. A change of insulator within one group's values was 0.63 eV off, against 1.03 eV for predicting no change, but among the metal oxides alone it was hardly better than predicting no change. Barriers for electrons failed the same check (1.6 eV off, no better than no change), and oxynitrides, the interface's own dipole and the other properties are unchecked.", "properties": {"barrier for holes": {"bar": "missed, with an error in a change of 0.63 eV, where 0.5 was allowed and predicting no change gives 1.03", "least_change_taken_as_resolved": "0.65 eV"}}, "failed": {"barrier for electrons": "an error in a change of 1.63 eV, against a bar of 0.50 and 1.60 for predicting no change"}}, "known_limit": "Against 12 measured cases on GaN and SiC, ten of this method's conduction edges were within about 0.8 eV, as often high as low. MgO's was about 3 eV too low, and that of an oxide of Al and Ti 1.5 eV too high. So a change in the barrier for electrons between insulators was no better than predicting none. Where our DFT code holds a lanthanide's 4f shell in the core, it uses pslibrary's PAW files with an added f projector. That projector was set by agreement with VASP, so a repeat in VASP isn't wholly independent.", "caveats": ["The learned potential treated Er as Y. DFT has Er with its 4f shell in the core, so the edges leave out any 4f levels.", "By our own rule, a cell is partly crystallised if its cations' strongest Bragg peak is over half a perfect crystal's. Glassy ones have 0.15 to 0.4 of it, and some lie between.", "The hybrid's gaps of these glasses can miss those of real films by about 2 eV either way. Silica's is 9.9 eV against a measured 8.9 (Afanas'ev and Stesmans, 2000), and MgO's barriers on GaN are 2.3 eV for holes and 0.1 for electrons, against a measured 1.2 and 2.8 (Supardan and colleagues, 2019)."], "quench_ps": 13.8, "partly_crystallised": false, "strongest_bragg_peak_of_the_cations": 0.323, "barriers_ev": {"electrons": 1.922, "holes": 0.368}, "r2scan_gap_at_one_k_point_ev": 2.125, "largest_force_left_ev_angstrom": 0.097, "structure_from_learned_potential": {"lattice_angstrom": [[9.567, 5.524, 0.0], [-9.567, 5.524, 0.0], [0.0, 0.0, 48.714]], "sites_fractional": [["Ga", 0.0009, 0.5009, 0.5753], ["Ga", 0.1768, 0.8327, 0.5772], ["Ga", 0.9985, 0.0023, 0.5757], ["Ga", 0.168, 0.3339, 0.576], ["Ga", 0.3401, 0.6672, 0.5762], ["Ga", 0.3248, 0.1563, 0.576], ["Ga", 0.495, 0.4914, 0.5764], ["Ga", 0.6703, 0.8388, 0.5644], ["Ga", 0.5102, 0.0025, 0.5777], ["Ga", 0.6652, 0.3324, 0.5763], ["Ga", 0.8358, 0.6728, 0.5758], ["Ga", 0.8402, 0.1739, 0.5766], ["N", 0.1718, 0.6661, 0.5631], ["N", 0.341, 0.9978, 0.5633], ["N", 0.1643, 0.1661, 0.5623], ["N", 0.3359, 0.4999, 0.5625], ["N", 0.5007, 0.8348, 0.5616], ["N", 0.4959, 0.3274, 0.5632], ["N", 0.6647, 0.6655, 0.5626], ["N", 0.8362, 0.0063, 0.561], ["N", 0.671, 0.1693, 0.5631], ["N", 0.8322, 0.5028, 0.5634], ["N", 0.0071, 0.8363, 0.5638], ["N", 0.0038, 0.3374, 0.562], ["Ga", 0.1671, 0.6667, 0.5229], ["Ga", 0.3343, 0.9997, 0.5231], ["Ga", 0.167, 0.1673, 0.5226], ["Ga", 0.3333, 0.4997, 0.5227], ["Ga", 0.4963, 0.8336, 0.5212], ["Ga", 0.4992, 0.3318, 0.5229], ["Ga", 0.6661, 0.6629, 0.5215], ["Ga", 0.8373, 0.0045, 0.5209], ["Ga", 0.6671, 0.1668, 0.5231], ["Ga", 0.8332, 0.4997, 0.5229], ["Ga", 0.0019, 0.834, 0.5232], ["Ga", 0.0009, 0.3341, 0.5225], ["N", 0.0, 0.5, 0.5095], ["N", 0.1667, 0.8333, 0.5095], ["N", 0.0, 0.0, 0.5095], ["N", 0.1667, 0.3333, 0.5095], ["N", 0.3333, 0.6667, 0.5095], ["N", 0.3333, 0.1667, 0.5095], ["N", 0.5, 0.5, 0.5095], ["N", 0.6667, 0.8333, 0.5095], ["N", 0.5, 0.0, 0.5095], ["N", 0.6667, 0.3333, 0.5095], ["N", 0.8333, 0.6667, 0.5095], ["N", 0.8333, 0.1667, 0.5095], ["Ga", 0.0, 0.5, 0.4693], ["Ga", 0.1667, 0.8333, 0.4693], ["Ga", 0.0, 0.0, 0.4693], ["Ga", 0.1667, 0.3333, 0.4693], ["Ga", 0.3333, 0.6667, 0.4693], ["Ga", 0.3333, 0.1667, 0.4693], ["Ga", 0.5, 0.5, 0.4693], ["Ga", 0.6667, 0.8333, 0.4693], ["Ga", 0.5, 0.0, 0.4693], ["Ga", 0.6667, 0.3333, 0.4693], ["Ga", 0.8333, 0.6667, 0.4693], ["Ga", 0.8333, 0.1667, 0.4693], ["N", 0.1667, 0.6667, 0.4562], ["N", 0.3333, 1.0, 0.4562], ["N", 0.1667, 0.1667, 0.4562], ["N", 0.3333, 0.5, 0.4562], ["N", 0.5, 0.8333, 0.4562], ["N", 0.5, 0.3333, 0.4562], ["N", 0.6667, 0.6667, 0.4562], ["N", 0.8333, 1.0, 0.4562], ["N", 0.6667, 0.1667, 0.4562], ["N", 0.8333, 0.5, 0.4562], ["N", 0.0, 0.8333, 0.4562], ["N", 1.0, 0.3333, 0.4562], ["Ga", 0.1667, 0.6667, 0.416], ["Ga", 0.3333, 1.0, 0.416], ["Ga", 0.1667, 0.1667, 0.416], ["Ga", 0.3333, 0.5, 0.416], ["Ga", 0.5, 0.8333, 0.416], ["Ga", 0.5, 0.3333, 0.416], ["Ga", 0.6667, 0.6667, 0.416], ["Ga", 0.8333, 1.0, 0.416], ["Ga", 0.6667, 0.1667, 0.416], ["Ga", 0.8333, 0.5, 0.416], ["Ga", 0.0, 0.8333, 0.416], ["Ga", 1.0, 0.3333, 0.416], ["N", 0.0, 0.5, 0.4029], ["N", 0.1667, 0.8333, 0.4029], ["N", 0.0, 0.0, 0.4029], ["N", 0.1667, 0.3333, 0.4029], ["N", 0.3333, 0.6667, 0.4029], ["N", 0.3333, 0.1667, 0.4029], ["N", 0.5, 0.5, 0.4029], ["N", 0.6667, 0.8333, 0.4029], ["N", 0.5, 0.0, 0.4029], ["N", 0.6667, 0.3333, 0.4029], ["N", 0.8333, 0.6667, 0.4029], ["N", 0.8333, 0.1667, 0.4029], ["Ga", 0.0, 0.5, 0.3627], ["Ga", 0.1667, 0.8333, 0.3627], ["Ga", 0.0, 0.0, 0.3627], ["Ga", 0.1667, 0.3333, 0.3627], ["Ga", 0.3333, 0.6667, 0.3627], ["Ga", 0.3333, 0.1667, 0.3627], ["Ga", 0.5, 0.5, 0.3627], ["Ga", 0.6667, 0.8333, 0.3627], ["Ga", 0.5, 0.0, 0.3627], ["Ga", 0.6667, 0.3333, 0.3627], ["Ga", 0.8333, 0.6667, 0.3627], ["Ga", 0.8333, 0.1667, 0.3627], ["N", 0.1667, 0.6667, 0.3496], ["N", 0.3333, 1.0, 0.3496], ["N", 0.1667, 0.1667, 0.3496], ["N", 0.3333, 0.5, 0.3496], ["N", 0.5, 0.8333, 0.3496], ["N", 0.5, 0.3333, 0.3496], ["N", 0.6667, 0.6667, 0.3496], ["N", 0.8333, 1.0, 0.3496], ["N", 0.6667, 0.1667, 0.3496], ["N", 0.8333, 0.5, 0.3496], ["N", 0.0, 0.8333, 0.3496], ["N", 1.0, 0.3333, 0.3496], ["H", 0.3333, 1.0, 0.3286], ["H", 0.1667, 0.1667, 0.3286], ["H", 0.3333, 0.5, 0.3286], ["H", 0.5, 0.8333, 0.3286], ["H", 0.6667, 0.6667, 0.3286], ["H", 0.6667, 0.1667, 0.3286], ["H", 0.8333, 0.5, 0.3286], ["H", 0.0, 0.8333, 0.3286], ["H", 1.0, 0.3333, 0.3286], ["Ga", 0.0031, 0.4976, 0.9985], ["Ga", 0.168, 0.8345, 0.9973], ["Ga", 0.005, 0.0021, 0.9949], ["Ga", 0.1713, 0.3316, 0.9999], ["Ga", 0.3359, 0.6663, 0.007], ["Ga", 0.3421, 0.1676, 0.999], ["Ga", 0.5035, 0.5055, 0.9989], ["Ga", 0.6761, 0.8331, 0.0003], ["Ga", 0.5021, 0.9984, 0.9998], ["Ga", 0.6662, 0.3325, 0.0132], ["Ga", 0.831, 0.6597, 0.9983], ["Ga", 0.8357, 0.17, 0.999], ["N", 0.1674, 0.667, 0.0124], ["N", 0.335, 0.9979, 0.0127], ["N", 0.1724, 0.1641, 0.012], ["N", 0.336, 0.4998, 0.0141], ["N", 0.5055, 0.8329, 0.0133], ["N", 0.5005, 0.3381, 0.0144], ["N", 0.6697, 0.665, 0.0137], ["N", 0.8403, 0.005, 0.0121], ["N", 0.6666, 0.1636, 0.0146], ["N", 0.839, 0.4988, 0.0144], ["N", 0.9987, 0.8306, 0.0105], ["N", 0.0041, 0.3337, 0.0129], ["Ga", 0.1652, 0.6673, 0.0535], ["Ga", 0.3329, 0.9996, 0.0527], ["Ga", 0.1662, 0.1649, 0.0522], ["Ga", 0.3333, 0.4981, 0.0542], ["Ga", 0.5026, 0.8346, 0.0539], ["Ga", 0.4954, 0.3337, 0.0547], ["Ga", 0.6673, 0.6663, 0.0532], ["Ga", 0.836, 0.0011, 0.0523], ["Ga", 0.6671, 0.1623, 0.0549], ["Ga", 0.8383, 0.5047, 0.0546], ["Ga", 0.9999, 0.8343, 0.0516], ["Ga", 0.0006, 0.3333, 0.0528], ["N", 0.0, 0.5, 0.0665], ["N", 0.1667, 0.8333, 0.0665], ["N", 0.0, 0.0, 0.0665], ["N", 0.1667, 0.3333, 0.0665], ["N", 0.3333, 0.6667, 0.0665], ["N", 0.3333, 0.1667, 0.0665], ["N", 0.5, 0.5, 0.0665], ["N", 0.6667, 0.8333, 0.0665], ["N", 0.5, 0.0, 0.0665], ["N", 0.6667, 0.3333, 0.0665], ["N", 0.8333, 0.6667, 0.0665], ["N", 0.8333, 0.1667, 0.0665], ["Ga", 0.0, 0.5, 0.1066], ["Ga", 0.1667, 0.8333, 0.1066], ["Ga", 0.0, 0.0, 0.1066], ["Ga", 0.1667, 0.3333, 0.1066], ["Ga", 0.3333, 0.6667, 0.1066], ["Ga", 0.3333, 0.1667, 0.1066], ["Ga", 0.5, 0.5, 0.1066], ["Ga", 0.6667, 0.8333, 0.1066], ["Ga", 0.5, 0.0, 0.1066], ["Ga", 0.6667, 0.3333, 0.1066], ["Ga", 0.8333, 0.6667, 0.1066], ["Ga", 0.8333, 0.1667, 0.1066], ["N", 0.1667, 0.6667, 0.1198], ["N", 0.3333, 1.0, 0.1198], ["N", 0.1667, 0.1667, 0.1198], ["N", 0.3333, 0.5, 0.1198], ["N", 0.5, 0.8333, 0.1198], ["N", 0.5, 0.3333, 0.1198], ["N", 0.6667, 0.6667, 0.1198], ["N", 0.8333, 1.0, 0.1198], ["N", 0.6667, 0.1667, 0.1198], ["N", 0.8333, 0.5, 0.1198], ["N", 0.0, 0.8333, 0.1198], ["N", 1.0, 0.3333, 0.1198], ["Ga", 0.1667, 0.6667, 0.1599], ["Ga", 0.3333, 1.0, 0.1599], ["Ga", 0.1667, 0.1667, 0.1599], ["Ga", 0.3333, 0.5, 0.1599], ["Ga", 0.5, 0.8333, 0.1599], ["Ga", 0.5, 0.3333, 0.1599], ["Ga", 0.6667, 0.6667, 0.1599], ["Ga", 0.8333, 1.0, 0.1599], ["Ga", 0.6667, 0.1667, 0.1599], ["Ga", 0.8333, 0.5, 0.1599], ["Ga", 0.0, 0.8333, 0.1599], ["Ga", 1.0, 0.3333, 0.1599], ["N", 0.0, 0.5, 0.1731], ["N", 0.1667, 0.8333, 0.1731], ["N", 0.0, 0.0, 0.1731], ["N", 0.1667, 0.3333, 0.1731], ["N", 0.3333, 0.6667, 0.1731], ["N", 0.3333, 0.1667, 0.1731], ["N", 0.5, 0.5, 0.1731], ["N", 0.6667, 0.8333, 0.1731], ["N", 0.5, 0.0, 0.1731], ["N", 0.6667, 0.3333, 0.1731], ["N", 0.8333, 0.6667, 0.1731], ["N", 0.8333, 0.1667, 0.1731], ["Ga", 0.0, 0.5, 0.2133], ["Ga", 0.1667, 0.8333, 0.2133], ["Ga", 0.0, 0.0, 0.2133], ["Ga", 0.1667, 0.3333, 0.2133], ["Ga", 0.3333, 0.6667, 0.2133], ["Ga", 0.3333, 0.1667, 0.2133], ["Ga", 0.5, 0.5, 0.2133], ["Ga", 0.6667, 0.8333, 0.2133], ["Ga", 0.5, 0.0, 0.2133], ["Ga", 0.6667, 0.3333, 0.2133], ["Ga", 0.8333, 0.6667, 0.2133], ["Ga", 0.8333, 0.1667, 0.2133], ["N", 0.1667, 0.6667, 0.2264], ["N", 0.3333, 1.0, 0.2264], ["N", 0.1667, 0.1667, 0.2264], ["N", 0.3333, 0.5, 0.2264], ["N", 0.5, 0.8333, 0.2264], ["N", 0.5, 0.3333, 0.2264], ["N", 0.6667, 0.6667, 0.2264], ["N", 0.8333, 1.0, 0.2264], ["N", 0.6667, 0.1667, 0.2264], ["N", 0.8333, 0.5, 0.2264], ["N", 0.0, 0.8333, 0.2264], ["N", 1.0, 0.3333, 0.2264], ["H", 0.3333, 1.0, 0.2473], ["H", 0.1667, 0.1667, 0.2473], ["H", 0.3333, 0.5, 0.2473], ["H", 0.5, 0.8333, 0.2473], ["H", 0.6667, 0.6667, 0.2473], ["H", 0.6667, 0.1667, 0.2473], ["H", 0.8333, 0.5, 0.2473], ["H", 0.0, 0.8333, 0.2473], ["H", 1.0, 0.3333, 0.2473], ["La", 0.1856, 0.0726, 0.709], ["O", 0.3311, 0.5514, 0.7231], ["O", 0.4982, 0.1305, 0.6603], ["Er", 0.7092, 0.18, 0.6417], ["O", 0.8756, 0.107, 0.9121], ["O", 0.8651, 0.1914, 0.6132], ["O", 0.4277, 0.1708, 0.7293], ["O", 0.696, 0.827, 0.9634], ["O", 0.7404, 0.2304, 0.7193], ["O", 0.2892, 0.1182, 0.9096], ["La", 0.7532, 0.498, 0.8818], ["Er", 0.0227, 0.1706, 0.6414], ["O", 0.5788, 0.7012, 0.669], ["O", 0.2852, 0.668, 0.6691], ["La", 0.1307, 0.8266, 0.7685], ["O", 0.1847, 0.8346, 0.9599], ["Er", 0.2875, 0.7856, 0.8205], ["Er", 0.1765, 0.5217, 0.6346], ["O", 0.2913, 0.1249, 0.6128], ["O", 0.026, 0.5305, 0.7139], ["O", 0.1056, 0.0454, 0.6638], ["O", 0.5089, 0.4939, 0.6146], ["Er", 0.9628, 0.3025, 0.7027], ["O", 0.4553, 0.2526, 0.8183], ["La", 0.3761, 0.8902, 0.6471], ["Er", 0.0453, 0.8812, 0.6344], ["O", 0.9963, 0.3297, 0.7519], ["O", 0.9012, 0.7024, 0.9077], ["O", 0.093, 0.7891, 0.8165], ["Er", 0.3479, 0.3229, 0.9362], ["O", 0.7065, 0.6743, 0.7974], ["O", 0.4313, 0.9627, 0.8464], ["Er", 0.9308, 0.6679, 0.7067], ["O", 0.8175, 0.1944, 0.9623], ["O", 0.9057, 0.9989, 0.8114], ["La", 0.9587, 0.0995, 0.7651], ["O", 0.5829, 0.7813, 0.9098], ["O", 0.6892, 0.6018, 0.8504], ["Er", 0.3761, 0.5109, 0.6834], ["O", 0.6624, 0.2644, 0.7755], ["Er", 0.7849, 0.1993, 0.8835], ["O", 0.6878, 0.2858, 0.8564], ["La", 0.5984, 0.1584, 0.8174], ["O", 0.318, 0.6524, 0.8513], ["La", 0.4977, 0.4845, 0.8226], ["La", 0.5542, 0.0386, 0.7449], ["Er", 0.6807, 0.9813, 0.9374], ["O", 0.7204, 0.9651, 0.7481], ["O", 0.4459, 0.4369, 0.7738], ["La", 0.0332, 0.0219, 0.9122], ["O", 0.5737, 0.0426, 0.9046], ["O", 0.1563, 0.8402, 0.7173], ["Er", 0.3637, 0.9999, 0.9357], ["O", 0.7884, 0.5935, 0.963], ["O", 0.1407, 0.3719, 0.6692], ["Er", 0.8421, 0.5268, 0.6358], ["O", 0.193, 0.8278, 0.6153], ["O", 0.9587, 0.705, 0.6628], ["O", 0.6586, 0.3301, 0.6144], ["O", 0.9997, 0.1249, 0.7162], ["O", 0.0922, 0.0227, 0.8595], ["Er", 0.3847, 0.2069, 0.7726], ["Er", 0.1894, 0.4418, 0.8756], ["Er", 0.0223, 0.3283, 0.9364], ["O", 0.3946, 0.0011, 0.7846], ["La", 0.2331, 0.4698, 0.7672], ["O", 0.8363, 0.1212, 0.669], ["O", 0.7785, 0.371, 0.6671], ["O", 0.9125, 0.6412, 0.7588], ["O", 0.162, 0.0576, 0.7589], ["O", 0.9854, 0.4933, 0.961], ["Er", 0.07, 0.1797, 0.8339], ["O", 0.8227, 0.3608, 0.9124], ["Er", 0.6638, 0.6586, 0.9353], ["O", 0.2507, 0.6879, 0.7772], ["Er", 0.0703, 0.6701, 0.9277], ["O", 0.4015, 0.1917, 0.9628], ["O", 0.9583, 0.9901, 0.6123], ["Er", 0.5972, 0.2966, 0.6982], ["O", 0.5208, 0.9975, 0.9629], ["La", 0.8859, 0.7972, 0.8281], ["O", 0.7205, 0.4835, 0.7222], ["O", 0.1878, 0.3433, 0.963], ["Er", 0.8435, 0.4108, 0.7507], ["Er", 0.2617, 0.7061, 0.7121], ["O", 0.8221, 0.6931, 0.6135], ["O", 0.021, 0.0165, 0.9576], ["Er", 0.4383, 0.8292, 0.8845], ["La", 0.7434, 0.9261, 0.7027], ["O", 0.4758, 0.8911, 0.7072], ["O", 0.1731, 0.3449, 0.6134], ["O", 0.4405, 0.3555, 0.6775], ["O", 0.0009, 0.5125, 0.6132], ["La", 0.6836, 0.6309, 0.7536], ["O", 0.2947, 0.3312, 0.8518], ["O", 0.5886, 0.4323, 0.917], ["O", 0.4915, 0.5109, 0.9617], ["O", 0.9852, 0.2856, 0.8579], ["La", 0.7156, 0.3617, 0.9503], ["La", 0.3256, 0.1293, 0.8634], ["O", 0.2693, 0.8265, 0.9062], ["O", 0.1166, 0.517, 0.9087], ["O", 0.5486, 0.9889, 0.6146], ["O", 0.1723, 0.2914, 0.9088], ["La", 0.617, 0.7234, 0.6265], ["Er", 0.4523, 0.2824, 0.6361], ["O", 0.3742, 0.6795, 0.6139], ["O", 0.8302, 0.793, 0.7187], ["O", 0.1465, 0.2741, 0.7941]]}, "structure_after_r2scan": {"lattice_angstrom": [[9.567, 5.524, 0.0], [-9.567, 5.524, 0.0], [0.0, 0.0, 48.714]], "sites_fractional": [["Ga", 0.9978, 0.5001, 0.5758], ["Ga", 0.1742, 0.8332, 0.5787], ["Ga", 0.9972, 0.0015, 0.5761], ["Ga", 0.1655, 0.3316, 0.5766], ["Ga", 0.3361, 0.6646, 0.5765], ["Ga", 0.3243, 0.1577, 0.5767], ["Ga", 0.4941, 0.491, 0.5763], ["Ga", 0.6691, 0.8383, 0.5652], ["Ga", 0.5078, 0.0008, 0.5791], ["Ga", 0.663, 0.3309, 0.5763], ["Ga", 0.8335, 0.6722, 0.5763], ["Ga", 0.8377, 0.173, 0.5774], ["N", 0.1691, 0.6663, 0.5636], ["N", 0.3391, 0.9973, 0.564], ["N", 0.1628, 0.1651, 0.5624], ["N", 0.3334, 0.498, 0.5627], ["N", 0.4986, 0.8335, 0.5623], ["N", 0.4953, 0.3275, 0.563], ["N", 0.6632, 0.6651, 0.5625], ["N", 0.8349, 0.006, 0.5613], ["N", 0.6683, 0.167, 0.5635], ["N", 0.8303, 0.5022, 0.5635], ["N", 0.005, 0.8355, 0.5639], ["N", 0.0015, 0.3367, 0.5624], ["Ga", 0.1666, 0.6669, 0.5234], ["Ga", 0.3342, 0.9996, 0.5238], ["Ga", 0.1668, 0.1673, 0.5229], ["Ga", 0.3328, 0.4992, 0.523], ["Ga", 0.4961, 0.8337, 0.5218], ["Ga", 0.499, 0.3317, 0.5231], ["Ga", 0.666, 0.6631, 0.5218], ["Ga", 0.8373, 0.0047, 0.5214], ["Ga", 0.6667, 0.1664, 0.5235], ["Ga", 0.8329, 0.4997, 0.5232], ["Ga", 0.002, 0.834, 0.5236], ["Ga", 0.0007, 0.3341, 0.523], ["N", 0.0, 0.5, 0.5095], ["N", 0.1667, 0.8333, 0.5095], ["N", 0.0, 0.0, 0.5095], ["N", 0.1667, 0.3333, 0.5095], ["N", 0.3333, 0.6667, 0.5095], ["N", 0.3333, 0.1667, 0.5095], ["N", 0.5, 0.5, 0.5095], ["N", 0.6667, 0.8333, 0.5095], ["N", 0.5, 0.0, 0.5095], ["N", 0.6667, 0.3333, 0.5095], ["N", 0.8333, 0.6667, 0.5095], ["N", 0.8333, 0.1667, 0.5095], ["Ga", 0.0, 0.5, 0.4693], ["Ga", 0.1667, 0.8333, 0.4693], ["Ga", 0.0, 0.0, 0.4693], ["Ga", 0.1667, 0.3333, 0.4693], ["Ga", 0.3333, 0.6667, 0.4693], ["Ga", 0.3333, 0.1667, 0.4693], ["Ga", 0.5, 0.5, 0.4693], ["Ga", 0.6667, 0.8333, 0.4693], ["Ga", 0.5, 0.0, 0.4693], ["Ga", 0.6667, 0.3333, 0.4693], ["Ga", 0.8333, 0.6667, 0.4693], ["Ga", 0.8333, 0.1667, 0.4693], ["N", 0.1667, 0.6667, 0.4562], ["N", 0.3333, 1.0, 0.4562], ["N", 0.1667, 0.1667, 0.4562], ["N", 0.3333, 0.5, 0.4562], ["N", 0.5, 0.8333, 0.4562], ["N", 0.5, 0.3333, 0.4562], ["N", 0.6667, 0.6667, 0.4562], ["N", 0.8333, 1.0, 0.4562], ["N", 0.6667, 0.1667, 0.4562], ["N", 0.8333, 0.5, 0.4562], ["N", 0.0, 0.8333, 0.4562], ["N", 1.0, 0.3333, 0.4562], ["Ga", 0.1667, 0.6667, 0.416], ["Ga", 0.3333, 1.0, 0.416], ["Ga", 0.1667, 0.1667, 0.416], ["Ga", 0.3333, 0.5, 0.416], ["Ga", 0.5, 0.8333, 0.416], ["Ga", 0.5, 0.3333, 0.416], ["Ga", 0.6667, 0.6667, 0.416], ["Ga", 0.8333, 1.0, 0.416], ["Ga", 0.6667, 0.1667, 0.416], ["Ga", 0.8333, 0.5, 0.416], ["Ga", 0.0, 0.8333, 0.416], ["Ga", 1.0, 0.3333, 0.416], ["N", 0.0, 0.5, 0.4029], ["N", 0.1667, 0.8333, 0.4029], ["N", 0.0, 0.0, 0.4029], ["N", 0.1667, 0.3333, 0.4029], ["N", 0.3333, 0.6667, 0.4029], ["N", 0.3333, 0.1667, 0.4029], ["N", 0.5, 0.5, 0.4029], ["N", 0.6667, 0.8333, 0.4029], ["N", 0.5, 0.0, 0.4029], ["N", 0.6667, 0.3333, 0.4029], ["N", 0.8333, 0.6667, 0.4029], ["N", 0.8333, 0.1667, 0.4029], ["Ga", 0.0, 0.5, 0.3627], ["Ga", 0.1667, 0.8333, 0.3627], ["Ga", 0.0, 0.0, 0.3627], ["Ga", 0.1667, 0.3333, 0.3627], ["Ga", 0.3333, 0.6667, 0.3627], ["Ga", 0.3333, 0.1667, 0.3627], ["Ga", 0.5, 0.5, 0.3627], ["Ga", 0.6667, 0.8333, 0.3627], ["Ga", 0.5, 0.0, 0.3627], ["Ga", 0.6667, 0.3333, 0.3627], ["Ga", 0.8333, 0.6667, 0.3627], ["Ga", 0.8333, 0.1667, 0.3627], ["N", 0.1667, 0.6667, 0.3496], ["N", 0.3333, 1.0, 0.3496], ["N", 0.1667, 0.1667, 0.3496], ["N", 0.3333, 0.5, 0.3496], ["N", 0.5, 0.8333, 0.3496], ["N", 0.5, 0.3333, 0.3496], ["N", 0.6667, 0.6667, 0.3496], ["N", 0.8333, 1.0, 0.3496], ["N", 0.6667, 0.1667, 0.3496], ["N", 0.8333, 0.5, 0.3496], ["N", 0.0, 0.8333, 0.3496], ["N", 1.0, 0.3333, 0.3496], ["H", 0.3333, 1.0, 0.3286], ["H", 0.1667, 0.1667, 0.3286], ["H", 0.3333, 0.5, 0.3286], ["H", 0.5, 0.8333, 0.3286], ["H", 0.6667, 0.6667, 0.3286], ["H", 0.6667, 0.1667, 0.3286], ["H", 0.8333, 0.5, 0.3286], ["H", 0.0, 0.8333, 0.3286], ["H", 1.0, 0.3333, 0.3286], ["Ga", 1.0, 0.4978, 0.998], ["Ga", 0.1659, 0.8348, 0.9968], ["Ga", 0.0031, 0.003, 0.9947], ["Ga", 0.1676, 0.332, 0.9994], ["Ga", 0.3341, 0.6666, 0.0062], ["Ga", 0.3385, 0.1678, 0.9988], ["Ga", 0.5005, 0.5067, 0.9989], ["Ga", 0.6736, 0.8348, 0.9997], ["Ga", 0.4991, 0.9991, 0.9992], ["Ga", 0.6647, 0.3333, 0.0122], ["Ga", 0.8276, 0.6616, 0.9981], ["Ga", 0.8334, 0.17, 0.9986], ["N", 0.1655, 0.667, 0.0121], ["N", 0.3327, 0.9985, 0.0126], ["N", 0.1703, 0.1654, 0.0121], ["N", 0.3329, 0.4998, 0.0141], ["N", 0.503, 0.834, 0.013], ["N", 0.4991, 0.339, 0.0141], ["N", 0.6667, 0.6667, 0.0137], ["N", 0.8384, 0.0054, 0.012], ["N", 0.6642, 0.1641, 0.0144], ["N", 0.8367, 0.5002, 0.0141], ["N", 0.997, 0.8311, 0.0106], ["N", 0.0011, 0.3344, 0.0128], ["Ga", 0.1649, 0.6673, 0.053], ["Ga", 0.3326, 0.9995, 0.0524], ["Ga", 0.1659, 0.1652, 0.052], ["Ga", 0.3328, 0.4983, 0.0539], ["Ga", 0.5023, 0.8346, 0.0535], ["Ga", 0.4954, 0.3339, 0.0543], ["Ga", 0.6669, 0.6667, 0.053], ["Ga", 0.8357, 0.0012, 0.052], ["Ga", 0.6669, 0.1626, 0.0544], ["Ga", 0.8378, 0.5044, 0.0542], ["Ga", 0.9996, 0.8343, 0.0513], ["Ga", 0.0002, 0.3334, 0.0525], ["N", 0.0, 0.5, 0.0665], ["N", 0.1667, 0.8333, 0.0665], ["N", 0.0, 0.0, 0.0665], ["N", 0.1667, 0.3333, 0.0665], ["N", 0.3333, 0.6667, 0.0665], ["N", 0.3333, 0.1667, 0.0665], ["N", 0.5, 0.5, 0.0665], ["N", 0.6667, 0.8333, 0.0665], ["N", 0.5, 0.0, 0.0665], ["N", 0.6667, 0.3333, 0.0665], ["N", 0.8333, 0.6667, 0.0665], ["N", 0.8333, 0.1667, 0.0665], ["Ga", 0.0, 0.5, 0.1066], ["Ga", 0.1667, 0.8333, 0.1066], ["Ga", 0.0, 0.0, 0.1066], ["Ga", 0.1667, 0.3333, 0.1066], ["Ga", 0.3333, 0.6667, 0.1066], ["Ga", 0.3333, 0.1667, 0.1066], ["Ga", 0.5, 0.5, 0.1066], ["Ga", 0.6667, 0.8333, 0.1066], ["Ga", 0.5, 0.0, 0.1066], ["Ga", 0.6667, 0.3333, 0.1066], ["Ga", 0.8333, 0.6667, 0.1066], ["Ga", 0.8333, 0.1667, 0.1066], ["N", 0.1667, 0.6667, 0.1198], ["N", 0.3333, 1.0, 0.1198], ["N", 0.1667, 0.1667, 0.1198], ["N", 0.3333, 0.5, 0.1198], ["N", 0.5, 0.8333, 0.1198], ["N", 0.5, 0.3333, 0.1198], ["N", 0.6667, 0.6667, 0.1198], ["N", 0.8333, 1.0, 0.1198], ["N", 0.6667, 0.1667, 0.1198], ["N", 0.8333, 0.5, 0.1198], ["N", 0.0, 0.8333, 0.1198], ["N", 1.0, 0.3333, 0.1198], ["Ga", 0.1667, 0.6667, 0.1599], ["Ga", 0.3333, 1.0, 0.1599], ["Ga", 0.1667, 0.1667, 0.1599], ["Ga", 0.3333, 0.5, 0.1599], ["Ga", 0.5, 0.8333, 0.1599], ["Ga", 0.5, 0.3333, 0.1599], ["Ga", 0.6667, 0.6667, 0.1599], ["Ga", 0.8333, 1.0, 0.1599], ["Ga", 0.6667, 0.1667, 0.1599], ["Ga", 0.8333, 0.5, 0.1599], ["Ga", 0.0, 0.8333, 0.1599], ["Ga", 1.0, 0.3333, 0.1599], ["N", 0.0, 0.5, 0.1731], ["N", 0.1667, 0.8333, 0.1731], ["N", 0.0, 0.0, 0.1731], ["N", 0.1667, 0.3333, 0.1731], ["N", 0.3333, 0.6667, 0.1731], ["N", 0.3333, 0.1667, 0.1731], ["N", 0.5, 0.5, 0.1731], ["N", 0.6667, 0.8333, 0.1731], ["N", 0.5, 0.0, 0.1731], ["N", 0.6667, 0.3333, 0.1731], ["N", 0.8333, 0.6667, 0.1731], ["N", 0.8333, 0.1667, 0.1731], ["Ga", 0.0, 0.5, 0.2133], ["Ga", 0.1667, 0.8333, 0.2133], ["Ga", 0.0, 0.0, 0.2133], ["Ga", 0.1667, 0.3333, 0.2133], ["Ga", 0.3333, 0.6667, 0.2133], ["Ga", 0.3333, 0.1667, 0.2133], ["Ga", 0.5, 0.5, 0.2133], ["Ga", 0.6667, 0.8333, 0.2133], ["Ga", 0.5, 0.0, 0.2133], ["Ga", 0.6667, 0.3333, 0.2133], ["Ga", 0.8333, 0.6667, 0.2133], ["Ga", 0.8333, 0.1667, 0.2133], ["N", 0.1667, 0.6667, 0.2264], ["N", 0.3333, 1.0, 0.2264], ["N", 0.1667, 0.1667, 0.2264], ["N", 0.3333, 0.5, 0.2264], ["N", 0.5, 0.8333, 0.2264], ["N", 0.5, 0.3333, 0.2264], ["N", 0.6667, 0.6667, 0.2264], ["N", 0.8333, 1.0, 0.2264], ["N", 0.6667, 0.1667, 0.2264], ["N", 0.8333, 0.5, 0.2264], ["N", 0.0, 0.8333, 0.2264], ["N", 1.0, 0.3333, 0.2264], ["H", 0.3333, 1.0, 0.2473], ["H", 0.1667, 0.1667, 0.2473], ["H", 0.3333, 0.5, 0.2473], ["H", 0.5, 0.8333, 0.2473], ["H", 0.6667, 0.6667, 0.2473], ["H", 0.6667, 0.1667, 0.2473], ["H", 0.8333, 0.5, 0.2473], ["H", 0.0, 0.8333, 0.2473], ["H", 1.0, 0.3333, 0.2473], ["La", 0.1496, 0.0404, 0.7103], ["O", 0.311, 0.5514, 0.7224], ["O", 0.4908, 0.1341, 0.6603], ["Er", 0.7001, 0.1812, 0.6424], ["O", 0.864, 0.1085, 0.9119], ["O", 0.855, 0.1878, 0.6142], ["O", 0.3976, 0.1733, 0.73], ["O", 0.6863, 0.8294, 0.9629], ["O", 0.7192, 0.2211, 0.7178], ["O", 0.2847, 0.1212, 0.9101], ["La", 0.7384, 0.4931, 0.8812], ["Er", 0.011, 0.1646, 0.6418], ["O", 0.5543, 0.7002, 0.6693], ["O", 0.2631, 0.6518, 0.6685], ["La", 0.1064, 0.8038, 0.7701], ["O", 0.1829, 0.8339, 0.9597], ["Er", 0.2517, 0.7591, 0.8255], ["Er", 0.1649, 0.5123, 0.6343], ["O", 0.2948, 0.1388, 0.6132], ["O", 0.0017, 0.511, 0.713], ["O", 0.0754, 0.0286, 0.6646], ["O", 0.5075, 0.4929, 0.6143], ["Er", 0.9456, 0.2891, 0.7024], ["O", 0.4294, 0.2489, 0.8163], ["La", 0.3723, 0.8907, 0.6508], ["Er", 0.0269, 0.8693, 0.6353], ["O", 0.9851, 0.3207, 0.7511], ["O", 0.8989, 0.6836, 0.9071], ["O", 0.0676, 0.7768, 0.8189], ["Er", 0.3395, 0.3212, 0.9366], ["O", 0.6914, 0.6752, 0.7976], ["O", 0.4124, 0.9429, 0.8462], ["Er", 0.9046, 0.6446, 0.7068], ["O", 0.8123, 0.1922, 0.9622], ["O", 0.8923, 0.0047, 0.8126], ["La", 0.9275, 0.0875, 0.7653], ["O", 0.5724, 0.7818, 0.9106], ["O", 0.6719, 0.6009, 0.8511], ["Er", 0.3569, 0.5048, 0.6834], ["O", 0.6815, 0.2255, 0.7761], ["Er", 0.7711, 0.1951, 0.8822], ["O", 0.6653, 0.2739, 0.8567], ["La", 0.5632, 0.1425, 0.8158], ["O", 0.296, 0.6424, 0.8556], ["La", 0.4832, 0.4844, 0.8215], ["La", 0.528, 0.0334, 0.7432], ["Er", 0.6714, 0.9825, 0.9365], ["O", 0.6893, 0.9449, 0.745], ["O", 0.4313, 0.4384, 0.7729], ["La", 0.0277, 0.03, 0.9114], ["O", 0.5644, 0.039, 0.9042], ["O", 0.1214, 0.8118, 0.719], ["Er", 0.3563, 0.9995, 0.9352], ["O", 0.7736, 0.5963, 0.9633], ["O", 0.1256, 0.3624, 0.6694], ["Er", 0.8343, 0.5235, 0.636], ["O", 0.1837, 0.832, 0.6168], ["O", 0.9428, 0.6956, 0.6636], ["O", 0.6561, 0.3286, 0.6143], ["O", 0.9733, 0.1096, 0.7165], ["O", 0.0831, 0.0317, 0.8598], ["Er", 0.3265, 0.1924, 0.7736], ["Er", 0.1765, 0.4342, 0.8764], ["Er", 0.0114, 0.3254, 0.9359], ["O", 0.3702, 0.0126, 0.7815], ["La", 0.2189, 0.4654, 0.7668], ["O", 0.8263, 0.1222, 0.6688], ["O", 0.7551, 0.3712, 0.6669], ["O", 0.8905, 0.6152, 0.7598], ["O", 0.1159, 0.0252, 0.759], ["O", 0.9787, 0.4936, 0.9607], ["Er", 0.0623, 0.1808, 0.833], ["O", 0.8114, 0.3521, 0.9114], ["Er", 0.6449, 0.6558, 0.9358], ["O", 0.2317, 0.6721, 0.7843], ["Er", 0.0691, 0.6684, 0.9269], ["O", 0.3923, 0.1913, 0.9626], ["O", 0.9553, 0.9891, 0.6125], ["Er", 0.5717, 0.2897, 0.6983], ["O", 0.5137, 0.9988, 0.9622], ["La", 0.866, 0.797, 0.8288], ["O", 0.7006, 0.4681, 0.723], ["O", 0.1772, 0.3413, 0.9627], ["Er", 0.8265, 0.3916, 0.7497], ["Er", 0.2294, 0.6894, 0.7094], ["O", 0.819, 0.6909, 0.6138], ["O", 0.0195, 0.017, 0.9578], ["Er", 0.4285, 0.8273, 0.8849], ["La", 0.7381, 0.9181, 0.7018], ["O", 0.4207, 0.8906, 0.7021], ["O", 0.1617, 0.3374, 0.6139], ["O", 0.4391, 0.3663, 0.6762], ["O", 0.9933, 0.5101, 0.6138], ["La", 0.6656, 0.6174, 0.7536], ["O", 0.281, 0.3328, 0.8521], ["O", 0.5745, 0.4343, 0.9178], ["O", 0.4769, 0.5126, 0.962], ["O", 0.9778, 0.2827, 0.8582], ["La", 0.7126, 0.3682, 0.9489], ["La", 0.3184, 0.1384, 0.8634], ["O", 0.2645, 0.8253, 0.907], ["O", 0.1074, 0.5107, 0.9097], ["O", 0.5441, 0.9865, 0.6161], ["O", 0.163, 0.2884, 0.9096], ["La", 0.6024, 0.7195, 0.6273], ["Er", 0.4563, 0.2889, 0.6363], ["O", 0.3617, 0.6678, 0.6141], ["O", 0.816, 0.778, 0.718], ["O", 0.1524, 0.2561, 0.7919]]}, "definitions": "The barrier for holes is the channel's valence edge less the insulator's, and that for electrons is the insulator's conduction edge less the channel's. By our own rule, the glass's valence edge passes over one filled level for every 20 anions, which in oxides usually puts it 0.2 to 0.7 eV under the highest, and with nitrogen can put it further. Its conduction edge passes over up to as many empty levels that are spread over fewer than ten atoms.", "run_times": ["r²SCAN and HSE06 on the channel's crystal in our DFT code (4 atoms): 11 s on 16 vCPUs (Intel Xeon).", "melt, quench and vibrations of the glass with PET-MAD, 6 runs (95 atoms): 1,516 to 1,742 s each on 4 vCPUs (AMD EPYC).", "r²SCAN relaxation of the glass in our DFT code, 6 runs (95 atoms): 236 to 958 s each on 16 vCPUs (Intel Xeon).", "levels of the glass in our DFT code, once with HSE06 and twice with dielectric-dependent PBE0, 6 runs (95 atoms): 348 to 632 s each on 16 vCPUs (Intel Xeon).", "melt and quench of the insulator on the channel with PET-MAD, 10 runs (277 atoms): 1,313 to 5,399 s each on 16 vCPUs (AMD EPYC).", "r²SCAN relaxation of the stack in our DFT code, 10 runs (367 atoms): 609 to 1,323 s each on 16 vCPUs (Intel Xeon)."]}